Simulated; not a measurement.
{"formula": "NaVSi2O6", "space_group": "C2/c", "property": "the elastic constants, and the bulk, shear and Young's moduli, in a hybrid", "method": {"name": "small strains in a hybrid, starting from the crystal as relaxed in HSEsol", "program": "dft", "run_in": "HSEsol", "as_run": ["The DFT code strained the relaxed crystal in HSEsol. Its stresses aren't corrected for its coarse k-mesh, since we make no such correction for a magnetic insulator."], "in_general": "The crystal is strained slightly along each independent direction, in the hybrid that relaxed it and its own magnetic order. Each cell's atoms are relaxed on a coarse k-mesh, and r²SCAN's change of stress on a fine one corrects for that, except in a magnetic or correlated insulator, or where a strain nearly closes r²SCAN's gap. The moduli are Hill's means at 0 K. The DFT code relaxes the crystal and each strained cell's atoms, and gives the stresses. Our own scripts combine them and fit the constants."}, "notes": ["The DFT code strained the relaxed crystal in HSEsol. Its stresses aren't corrected for its coarse k-mesh, since we make no such correction for a magnetic insulator."], "structure": {"cell": {"a": 9.592, "b": 8.647, "c": 5.269, "beta": 106.75}, "sites": [["Na", "4e", 0, 0.199, 0.25], ["V", "4e", 0, 0.5931, 0.25], ["Si", "8f", 0.2085, 0.0915, 0.7603], ["O", "8f", 0.1153, 0.4191, 0.1454], ["O", "8f", 0.1375, 0.2586, 0.6924], ["O", "8f", 0.1476, 0.0099, 0.9871]], "relaxed_in": "HSEsol", "starting_structure": "a measured one from the Crystallography Open Database"}, "values": {"bulk_modulus_in_GPa": 129, "shear_modulus_in_GPa": 75, "Young's_modulus_in_GPa": 189}, "notes_on_the_results": {"notes": ["Elastic constants in GPa (atoms relaxed under strains of about 1%, x along a and y in the plane of a and b): C₁₁ = 231, C₁₂ = 99.1, C₁₃ = 57.9, C₂₂ = 215, C₂₃ = 65.3, C₃₃ = 293, C₄₄ = 68.0, C₅₅ = 53.0, C₆₆ = 102, C₁₅ = 12.9, C₂₅ = 16.5, C₃₅ = 16.3, C₄₆ = −5.0.", "A polycrystal, by Hill's mean: bulk modulus 129 GPa, shear modulus 75.4 GPa, Young's modulus 189 GPa, Poisson's ratio 0.26."]}, "run_times": {"this_calculation": ["HSEsol relaxation in a fixed cell for the elastic constants, 9 runs (20 atoms, 30 k-points, spin-polarised): from 11 min (7 steps) to 49 min (11 steps) on 16 vCPUs, summing to 4.8 h."]}}